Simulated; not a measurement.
{"formula": "TlBrO4", "space_group": "Pnma", "property": "band gap", "method": {"name": "HSE06, without phonons or spin–orbit coupling, but for the values that name the coupling", "program": "dft", "known_error": "In our tests on crystals other than halides to which it gave 4 to 6 eV, HSE06 missed 14 measured band gaps by 0.4 eV on average, nearly always too narrow, and 28 edges of absorption by as much, either way."}, "notes": ["HSE06's band edges were sought on its k-mesh, at points where the ground state's bands lie at or near their edges, and where its own levels pointed to a narrower gap. So a place that symmetry doesn't fix is usually taken from those bands, and is only rough.", "The change that spin–orbit coupling makes to the gap is from HSE06 made self-consistent with it.", "In our tests on five halides of Tl or Pb, HSE06's gap with the coupling was 0.4 to 1.0 eV narrower than the measured one.", "Coordinates of k are in the reciprocal axes of the conventional cell."], "structure": {"cell": {"a": 9.224, "b": 6.049, "c": 7.655}, "sites": [["Tl", "4c", 0.1764, 0.25, 0.1662], ["Br", "4c", 0.0744, 0.25, 0.6842], ["O", "4c", 0.2127, 0.25, 0.5528], ["O", "4c", 0.4239, 0.25, 0.925], ["O", "8d", 0.0823, 0.0318, 0.8089]], "relaxed_in": "r²SCAN", "starting_structure": "a calculated one from the Open Quantum Materials Database"}, "values": {"band_gap_eV": 4.8, "gap_type": "indirect", "valence_top_at": "Γ", "conduction_bottom_at": "near k = (0.33, 0, 0)", "least_direct_gap_eV": 4.94, "least_direct_gap_at": "near k = (0.17, 0, 0)", "band_gap_with_spin_orbit_eV": 4.75, "least_direct_gap_with_spin_orbit_eV": 4.88}, "ground_state": {"method": "r²SCAN", "program": "dft", "energy_above_hull_meV_per_atom": 342, "band_gap_eV": 3.8, "band_gap_with_spin_orbit_eV": 3.76, "magnetic_order": "none"}, "notes_on_the_results": {"notes": ["At their nearest, the two edges' k-points lie 0.23 Å⁻¹ apart."]}, "run_times": {"this_property": ["HSE06 single point with band energies, 2 runs (24 atoms): 15 s (12 k-points, bands at 2 k-points) and 22 s (18 k-points, bands at 9 k-points) on 16 vCPUs (AMD EPYC).", "HSE06+SOC single point with band energies (24 atoms, 12 k-points, bands at 2 k-points): 61 s on 32 vCPUs (AMD EPYC).", "Together these used 42 vCPU-minutes."]}}